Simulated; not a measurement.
{"film": "amorphous Ga₂O₃", "defect": "two H in an oxygen vacancy", "method": "Plane-wave PAW DFT in VASP 6.6.1, with the potentials In_d, Ga_d_GW, Zn, O and H, at 450 eV, in a periodic amorphous cell of about 72 metal atoms, made self-consistent at the one k-point (¼, ¼, ¼). Each run begins with a rough one in PBEsol, which in a charged cell gives a BRMIX warning, as it starts from neutral atoms. Every run is a single point at a structure that r²SCAN relaxed in our DFT code, in a cell that a learned potential had quenched. A defect's structure is a minimum from a search about one site. It needn't be the lowest there, nor its charge the stable one. The cell has one defect for about 100 O, and a uniform background cancels any charge. Its O are matched to the perfect film's by the least movement, which also names any vacant site, and a distance from the defect is from the nearest of that site and its H. r²SCAN and LAK are meta-GGAs, and HSE06 is a screened hybrid. A quadrupole coupling, as NMR sees it, is C_Q = eQV_zz/h, where V_zz is the largest principal value in size of the electric field gradient at the nucleus, with the atoms at rest and no spin. η is that tensor's asymmetry, from 0 to 1, and near 1 the sign of C_Q means little. Q is 2.85783 for ²H, −25.58 for ¹⁷O, 772 for ¹¹⁵In, 107 for ⁷¹Ga and 122 for ⁶⁷Zn, in mb (Pyykkö, Mol. Phys. 116, 1328, 2018), the last good to 8%. The cores are frozen, so their polarisation is left out. The atoms described are any H, any hydroxyl's O, the nearest metal to any H on metal and, where electrons are trapped, the nearby metal or pair of metals whose spheres gain most s electrons in r²SCAN. Beside an H, those must also match the metals that hold the electrons in our DFT code. If that leaves no O or no metal, the most changed one is added, which is that within 4 Å whose 1s level the defect moves most, up or down. In, Ga and Zn count as bonded to O within 2.65, 2.35 and 2.5 Å, and to H within 2.45, 2.2 and 2.25, and H to O within 1.3.", "film's_making": "The film is modelled by 8 cubic, periodic and stoichiometric cells of 180 atoms, with no surface and no hydrogen of their own. A learned potential cooled each from a melt, at 10 K/ps from 1,900 to 700 K, at no pressure. r²SCAN relaxed the cells to zero pressure, though a cube keeps a shear stress of about 1 GPa, and aged them: it put a vacancy (neutral, and +2) or a proton at each O, or a hydride beside each metal atom, relaxed, undid that and relaxed again, and kept any form that was over 0.04 eV lower with no O–O or metal–metal bond. A wider search can still find lower ones. A sputtered or ALD film isn't made so, and its structure may differ.", "known_errors": "Against PySCF's r²SCAN with all electrons in 11 small molecules, the gradients at In, Ga and Zn were on average 10 to 12% too small with the usual potentials, and 2 to 4% with semicore ones, which free the next s and p shells. With either they were about 4% too small at O, and 3% too large at H. In four cells of amorphous InGaZnO₄, semicore potentials raised In's by 10%, Ga's by 9% and Zn's by 4%. No value here is corrected for that. In five defects' cells with the usual potentials, a cutoff of 600 eV or four k-points moved an element's in r²SCAN by under 1% on average. No larger cell was tried, and no second code has repeated a film.", "lab_check": "Against seven measured couplings of Zn, Ga and O in crystalline oxides and hydroxides, r²SCAN's median miss was 20%, which misses our bar of 15%, LAK's 20% and HSE06's 18%. r²SCAN's were 20 to 26% too small at three Ga, 43% at the one Zn, and up to 17% too large at three O. With semicore potentials, which we tried afterwards, its median miss was 18%. We found none at In or H, or in a film.", "series": "Quadrupole couplings: pairs of H in oxygen vacancies in amorphous Ga₂O₃", "cell": {"name": "cell 4, site 93", "atoms_with_no_defect": "Ga72 O108", "side_Å": 12.82, "film's_density_g/cm³": 5.26}, "charge": "0", "hydrogen_is": "two H on metals", "metals_about_the_vacant_site_in_the_perfect_film": "Ga4", "atoms_within_4_Å_of_the_defect_or_described_below,_by_their_numbers_in_this_cell,_xyz_in_Å": "the vacant site: -0.45 -0.08 -0.09; H 179: 0.00 0.00 0.00; H 180: -1.08 2.14 -1.19; Ga 41: 0.27 1.40 0.65; Ga 57: -1.86 3.16 -2.25; Ga 45: -2.39 1.07 -0.57; Ga 31: 0.40 -1.74 0.84; O 113: 0.96 -1.73 -0.94; Ga 38: -0.32 -1.01 -2.11; O 94: -1.56 1.80 1.07; O 157: -3.43 2.39 -1.34; O 171: -0.09 3.82 -2.60; O 88: -1.17 -1.25 1.89; O 131: -1.95 -0.15 -2.01; O 176: 0.63 0.69 -2.48; O 85: -1.61 2.10 -3.81; O 110: 0.91 0.99 2.34; O 79: 1.35 2.65 0.03; Ga 2: 1.26 3.76 -1.35; O 139: -3.48 -0.15 0.30; O 125: 1.90 -1.72 1.88; Ga 10: -2.87 -0.41 2.03; O 129: -2.71 4.85 -2.02; Ga 14: -1.68 3.55 1.73; Ga 53: 0.27 1.49 -4.20; O 134: -1.43 -2.78 -1.86; O 135: -0.36 -3.43 0.90; O 174: -2.18 4.94 0.62; Ga 7: 2.43 0.33 -2.69; Ga 49: 1.70 -0.44 3.20; Ga 16: -0.57 -3.97 -0.82; Ga 9: -1.89 -3.10 2.06; O 99: 0.58 -1.87 -3.49", "nuclei": [{"nucleus": "²H of atom 179", "is": "an H on metal", "neighbours_(and_how_many_O_each_metal_has)": "Ga at 1.56 Å (3 O), Ga at 1.97 Å (4 O); nearest O at 2.19 and 2.55 Å", "C_Q_MHz": {"r²SCAN": 0.082, "LAK": 0.086, "HSE06": 0.083}, "η": {"r²SCAN": 0.3, "LAK": 0.31, "HSE06": 0.32}}, {"nucleus": "²H of atom 180", "is": "an H on metal", "neighbours_(and_how_many_O_each_metal_has)": "Ga at 1.67 Å (4 O), Ga at 1.80 Å (4 O); nearest O at 2.33 and 2.37 Å", "C_Q_MHz": {"r²SCAN": 0.05, "LAK": 0.052, "HSE06": 0.052}, "η": {"r²SCAN": 0.9, "LAK": 0.9, "HSE06": 0.91}}, {"nucleus": "¹⁷O of atom 113", "is": "the most changed O within 4 Å", "neighbours_(and_how_many_O_each_metal_has)": "Ga at 1.86 Å (4 O), Ga at 1.88 Å (5 O), Ga at 2.00 Å (6 O); H at 2.19 Å", "from_the_defect_Å": 2.19, "in_the_perfect_film": "Ga at 1.91 Å (6 O), Ga at 1.92 Å (6 O), Ga at 1.93 Å (5 O)", "moved_from_there_Å": 0.15, "in_the_perfect_film_in_r²SCAN": {"C_Q_MHz": 3.61, "η": 0.89}, "C_Q_MHz": {"r²SCAN": 5.13, "LAK": 4.88, "HSE06": 5.26}, "η": {"r²SCAN": 0.42, "LAK": 0.41, "HSE06": 0.43}}, {"nucleus": "⁷¹Ga of atom 41", "is": "the nearest metal to an H on metal", "neighbours": "O at 1.77, 1.86 and 1.92 Å; H at 1.56 Å; nearest metal Ga at 2.94 Å", "from_the_defect_Å": 1.56, "in_the_perfect_film": "O at 1.77, 1.85, 1.86 and 1.87 Å; nearest metal Ga at 2.90 Å", "moved_from_there_Å": 0.12, "in_the_perfect_film_in_r²SCAN": {"C_Q_MHz": -25.5, "η": 0.49}, "C_Q_MHz": {"r²SCAN": -24.9, "LAK": -24.9, "HSE06": -25.9}, "η": {"r²SCAN": 0.4, "LAK": 0.4, "HSE06": 0.39}}, {"nucleus": "⁷¹Ga of atom 57", "is": "the nearest metal to an H on metal", "neighbours": "O at 1.90, 1.90, 1.92 and 1.98 Å; H at 1.67 Å; nearest metal Ga at 2.74 Å", "from_the_defect_Å": 1.67, "in_the_perfect_film": "O at 1.85, 1.87, 1.87 and 1.88 Å; nearest metal Ga at 2.95 Å", "moved_from_there_Å": 0.22, "in_the_perfect_film_in_r²SCAN": {"C_Q_MHz": 35.1, "η": 0.19}, "C_Q_MHz": {"r²SCAN": 12.1, "LAK": 12.2, "HSE06": 12.6}, "η": {"r²SCAN": 0.49, "LAK": 0.51, "HSE06": 0.49}}], "other_atoms_within_4_Å": {"columns": "the atom (and its neighbours), its distance from the defect in Å, C_Q in MHz in the perfect film in r²SCAN, the same here in r²SCAN, LAK and HSE06, and η here in r²SCAN", "rows": ["Ga 45 (4 O and 1 H, was 5 O) 1.80 9.7 -15.3 -15.5 -15.7 0.38", "Ga 31 (4 O and 1 H, was 5 O) 1.97 7.0 15.1 15.2 15.7 0.35", "Ga 38 (5 O, was 6 O) 2.24 -17.0 -19.6 -20.0 -20.5 0.20", "O 94 (Ga3) 2.33 4.65 4.32 4.05 4.47 0.68", "O 157 (Ga3) 2.37 6.39 4.52 4.25 4.67 0.43", "O 171 (Ga3) 2.40 6.68 5.66 5.38 5.78 0.40", "O 88 (Ga3) 2.40 -4.39 -4.69 -4.45 -4.82 0.87", "O 131 (Ga3) 2.43 6.15 7.49 7.13 7.63 0.13", "O 176 (Ga3) 2.59 4.38 4.68 4.48 4.76 0.47", "O 85 (Ga3) 2.68 6.36 6.27 5.97 6.39 0.33", "O 110 (Ga3) 2.70 5.86 5.99 5.55 6.22 0.39", "O 79 (Ga2) 2.76 -5.44 -5.90 -5.52 -6.13 0.55", "Ga 2 (4 O) 2.85 -19.1 -20.6 -20.6 -21.6 0.28", "O 139 (Ga3) 3.06 5.18 5.15 4.79 5.37 0.22", "O 125 (Ga3) 3.18 5.68 5.74 5.41 5.92 0.53", "Ga 10 (4 O) 3.23 20.4 24.1 24.0 24.9 0.50", "O 129 (Ga3) 3.27 5.79 5.53 5.25 5.68 0.54", "Ga 14 (4 O) 3.29 12.3 9.1 9.0 9.3 0.53", "Ga 53 (5 O) 3.36 -15.6 -15.5 -15.6 -16.0 0.12", "O 134 (Ga3) 3.37 5.41 5.60 5.19 5.78 0.38", "O 135 (Ga3) 3.50 3.89 3.63 3.30 3.80 0.51", "O 174 (Ga3) 3.51 6.87 6.98 6.67 7.12 0.39", "Ga 7 (4 O) 3.64 -18.8 -18.3 -18.4 -19.0 0.16", "Ga 49 (4 O) 3.65 -20.0 -18.8 -18.8 -19.5 0.65", "Ga 16 (4 O) 3.97 13.9 10.9 10.9 11.2 0.34", "Ga 9 (5 O) 3.97 15.3 14.9 14.8 15.4 0.63", "O 99 (Ga3) 3.98 4.98 5.43 5.09 5.61 0.52"]}, "run_times": ["r²SCAN ground state, with core levels and field gradients, in VASP, 2 runs (180 to 181 atoms): 483 to 614 s each on 16 vCPUs (Intel Xeon).", "LAK ground state, with core levels and field gradients, in VASP (181 atoms): 596 s on 16 vCPUs (Intel Xeon).", "HSE06 ground state, with core levels and field gradients, in VASP (181 atoms): 3,358 s on 16 vCPUs (Intel Xeon)."]}